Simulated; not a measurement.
{"formula": "BiRhSe", "space_group": "P2_13", "property": "point defect", "of": {"defect": "I on Se's site"}, "method": {"name": "DD-RSH-CAM supercell at one k-point, with the atoms held where r²SCAN left them after a search in PBEsol, and corrected for its size", "program": "VASP 6.6.1, with our DFT code for the band gap and the permittivities, and pydefect 0.10.1 for the correction", "known_error": "Seventeen donors' levels were 0.19 eV from measured ones on average, but the six deeper than 0.1 eV were 0.4 off and the worst 1.7."}, "notes": ["Charges from +1 to −1 were calculated, in a supercell of 48 atoms whose images lie 11.0 Å apart. There, at one k-point, VASP relaxed eight defect structures with PBEsol, and then, with r²SCAN, the best at each charge that the defect held. A relaxation stops, often at its first step in the second functional, once it is predicted to gain under 4 meV more in the first or 8 meV in the second, and that gain is counted. One that runs out of steps may have up to 50 meV left. The size correction (after Kumagai and Oba) uses a static permittivity of 35.", "This method can miss carriers that trap themselves on low-spin Co in its oxides, so it may miss one on Rh here, and a shallow level may in truth be deep.", "A DX centre isn't ruled out, since the search has missed that deep state of charge −1 in other such donors. Only the nearest neighbours are listed, so longer bonds may be left out.", "A shallow level's depth isn't the hybrid's own, since the model takes its mass and permittivity from the study in r²SCAN.", "The remaining notes are on the crystal's structure and ground state.", "The ground state's two gaps alone don't show whether spin–orbit coupling has inverted the bands.", "Without spin–orbit coupling, the gap in r²SCAN of a compound of Pb, Bi or Po can be far wider than the real one, as it is in PbTe and Bi₂Te₃.", "With spin–orbit coupling a gap in r²SCAN is usually too narrow, unless the bands are inverted, so it needn't be nearer the real one than the gap without."], "caution": "Some of these results are doubtful; see the notes after them.", "values": {"host_band_gap_eV": 0.52, "stable_charges": [1, 0], "further_charges_may_be_stable": true, "transition_levels": [{"charges": "+1/0", "above_valence_band_eV": 0.5, "below_conduction_band_eV": 0.02, "kind": "shallow donor"}]}, "structure": {"cell": {"a": 6.34}, "sites": [["Bi", "4a", 0.3709, 0.3709, 0.3709], ["Rh", "4a", 0.0127, 0.0127, 0.0127], ["Se", "4a", 0.6219, 0.6219, 0.6219]], "relaxed_in": "r²SCAN", "starting_structure": "a calculated one from the Materials Project"}, "ground_state": {"method": "r²SCAN", "program": "our DFT code", "energy_above_hull_meV_per_atom": 0, "magnetic_order": "none"}, "notes_on_the_results": {"notes": ["VASP then ran DD-RSH-CAM on two of the defect's structures and on the perfect cell, with the atoms held. Those are the states that were stable in r²SCAN or might become so, and the hybrid hasn't tested any other charge. The valence-band top is the perfect cell's highest level, moved by r²SCAN's step from its k-point to the true top, and the gap of 0.5 eV is DD-RSH-CAM's by our DFT code. These values leave out spin–orbit coupling, which narrows the ground state's gap by 0.11 eV. DD-RSH-CAM's share of exact exchange falls from 100% at short range to 4% at long range, which is the inverse of the crystal's electronic permittivity, and is half way between at 0.4 Å. Where a band edge is made of d levels whose shell isn't full, DD-RSH-CAM's gap can be far too wide: by 1 to 3 eV in the monoxides from MnO to NiO (Liu et al., 2020, J. Phys.: Condens. Matter 32, 015502). In our tests it is 0.7 eV too wide in TiO₂, whose shell is empty, and in LiCoO₂, whose cobalt has no moment, it is 6.5 eV where HSE06 gives 4.2.", "As the Fermi level rises through the gap, the defect's charge goes from +1 to 0. (+1/0) is shallow: no deeper state of its electron was found, and a hydrogen-like model with a calculated band mass of 2.1 free-electron masses binds it by roughly 0.023 eV. No negative state was found to be stable in the gap.", "Counting from the valence-band top, the study from r²SCAN's energies, in HSE06's gap of 0.7 eV, has (+1/0) shallow, about 0.023 eV from its own band's edge by a hydrogen-like model.", "At a charge of +1, it has 3 Rh at 2.63 to 2.66 Å and 1 Bi at 2.98 Å, where Se had 3 Rh at 2.56 Å and 1 Bi at 2.76 Å.", "In DD-RSH-CAM some of the charge is in a band at a charge of 0, so that state is left out.", "These further numbers aren't settled. A state at a charge of 0 isn't counted, since some of the charge is in a band. If it is counted, then by DD-RSH-CAM's own states, at +1 and 0, (+1/0) lies 0.09 eV below the conduction-band bottom. The energy of so spread an electron depends on the cell. At its one k-point, the perfect crystal's lowest empty level lies 0.11 eV above the conduction-band bottom, and the electron gains up to 0.08 eV by exchange with itself."]}, "run_times": {"this_property": ["Our DFT code, r²SCAN DFPT permittivity and Born charges with their ground state (12 atoms, 250 k-points, 360-point k-mesh for the field's response in a reduced basis): 8.3 min on 16 vCPUs (AMD EPYC).", "Our DFT code, RPA@r²SCAN dielectric matrix at one q-point with its ground state (12 atoms, 4 k-points, 1,063 empty bands, 150 eV screening cutoff): 13 s on 16 vCPUs (AMD EPYC).", "Our DFT code, DD-RSH-CAM single point, 2 runs (12 atoms, 54 k-points): 69 to 87 s each on 16 vCPUs (AMD EPYC).", "Our DFT code, DD-RSH-CAM's screened stand-in single point with band energies (12 atoms, 54 k-points, bands at 4 k-points): 2.6 min on 16 vCPUs (Intel Xeon).", "Our DFT code, HSE06 single point with band energies (12 atoms, 54 k-points, bands at 4 k-points): 3.2 min on 16 vCPUs (Intel Xeon).", "Our DFT code, HSE06 single point (12 atoms, 54 k-points): 29 s on 16 vCPUs (Intel Xeon).", "Our DFT code, r²SCAN single point with band energies (12 atoms, 5×5×5 k-mesh, bands at 4 k-points): 16 s on 4 vCPUs (Intel Xeon).", "Our DFT code, r²SCAN DFPT Γ-point phonons, permittivity and Born charges with their ground state (12 atoms, 250 k-points, 360-point k-mesh for the field's response in a reduced basis): 33 min on 16 vCPUs (Intel Xeon).", "pydefect, finite-size charge corrections, 8 runs: 2 s each on 4 vCPUs (AMD EPYC), summing to 16 s.", "Its runs, timed or not, include those on the perfect crystal, and the semilocal search for the defect's structures."]}}